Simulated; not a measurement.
{"formula": "Ba5In4Bi5", "space_group": "P4nc", "property": "Bader charges", "method": {"name": "r²SCAN+rVV10, with Bader's analysis of the density", "program": "our DFT code", "known_error": "In our tests on over 100 crystals, our DFT code's and VASP's mean charges of an element differed by 0.01 e in the median, and by about 0.3 e at most, in perchlorates, where our DFT code's match a calculation with all the electrons."}, "notes": ["Sites are numbered by element in the order of the structure's list, and are given only where an element's atoms differ by 0.05 e or more.", "A Bader charge is not an oxidation state: in a salt it's usually smaller, and in an alloy it also counts how the atoms share the space.", "Our own script averages the atoms' charges, and gives any maximum of the density on a bond between two like atoms of a non-metal or metalloid to those atoms.", "Electrons between the atoms, as in an electride, count as an atom's unless the density has a maximum there.", "The values leave out spin–orbit coupling."], "structure": {"cell": {"a": 10.633, "c": 9.002}, "sites": [["Ba", "2a", 0, 0, 0], ["Ba", "8c", 0.1049, 0.3115, 0.3223], ["In", "8c", 0.0732, 0.8169, 0.6659], ["Bi", "2a", 0, 0, 0.3852], ["Bi", "8c", 0.1108, 0.6906, 0.005]], "relaxed_in": "r²SCAN+rVV10", "starting_structure": "a calculated one from the Materials Project"}, "values": {"mean_charges_e": {"Ba": 1.25, "In": -0.12, "Bi": -1.16}, "charges_of_unlike_sites_e": {"Ba1": 1.2, "Ba2": 1.26}, "mean_basin_volumes_Å3": {"Ba": 30.4, "In": 29.5, "Bi": 47.8}}, "ground_state": {"method": "r²SCAN+rVV10", "program": "our DFT code", "energy_above_hull_meV_per_atom": 9, "magnetic_order": "none"}, "notes_on_the_results": {"notes": ["The remaining notes are on the crystal's structure and ground state.", "Spin–orbit coupling takes the ground state's density of states at the Fermi level from 0.61 to 0.46 per eV per atom."]}, "run_times": {"this_property": ["Our DFT code, r²SCAN+rVV10 single point with Bader charges (28 atoms, 96 k-points): 60 s on 16 vCPUs (AMD EPYC)."]}}